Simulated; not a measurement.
{"formula": "C8H12Br4", "space_group": "P2_1/c", "property": "band gap under pressure", "method": {"name": "r²SCAN+rVV10, from cells of slightly less and more volume with the shape and atoms relaxed, at 0 K", "program": "dft", "known_error": "In our tests of r²SCAN on nine mostly stiff crystals without moments, the gap's dE/d ln V was on average 1.0 eV from the measured one and its dE/dP 7 meV per GPa, though a soft crystal's error per GPa can be many times that."}, "notes": ["Its molecules, chains or layers are only weakly bound to one another, so the modulus, and any slope per GPa, is rough.", "The remaining notes are on the crystal's structure and ground state.", "In a crystal of molecules, the gap in r²SCAN+rVV10 was typically 35 to 45% narrower than by G₀W₀ in our tests."], "caution": "Some of these results are doubtful; see the notes after them.", "structure": {"cell": {"a": 7.294, "b": 9.596, "c": 9.121, "beta": 118.08}, "sites": [["C", "4e", 0.0133, 0.0689, 0.409], ["C", "4e", 0.0565, 0.0326, 0.2683], ["C", "4e", 0.1708, 0.0037, 0.5779], ["C", "4e", 0.2982, 0.1058, 0.7122], ["H", "4e", 0.0052, 0.182, 0.418], ["H", "4e", 0.0532, 0.5785, 0.7431], ["H", "4e", 0.2045, 0.075, 0.2868], ["H", "4e", 0.2046, 0.1822, 0.7354], ["H", "4e", 0.2731, 0.5729, 0.0648], ["H", "4e", 0.4072, 0.0561, 0.8278], ["Br", "4e", 0.1542, 0.6163, 0.4419], ["Br", "4e", 0.4729, 0.2185, 0.6447]], "relaxed_in": "r²SCAN+rVV10", "starting_structure": "a measured one from the Crystallography Open Database"}, "values": {"gap_slope_with_pressure_meV_per_GPa": -48.6, "gap_slope_with_log_volume_eV": 0.59, "least_direct_gap_slope_with_log_volume_eV": 1.55, "hydrostatic_bulk_modulus_GPa": 12.1}, "ground_state": {"method": "r²SCAN+rVV10", "program": "dft", "energy_above_hull_meV_per_atom": 98, "band_gap_eV": 4.89, "magnetic_order": "none"}, "notes_on_the_results": {"notes": ["With 2% less and more volume (steps of 0.02 in ln V), and the shape and atoms relaxed, the pressure changes by +0.26 and −0.22 GPa, which is a bulk modulus of 12.1 GPa. Each 1% of volume changes a by 0.21%, b by 0.61% and c by 0.18%, and the angles too.", "The r²SCAN+rVV10 gap changes by −12 meV when squeezed and by +12 meV when stretched, so dE/d ln V is 0.59 eV and dE/dP is −48.6 meV per GPa.", "The least direct gap changes by −32 meV when squeezed and by +30 meV when stretched, so its dE/d ln V is 1.55 eV and its dE/dP is −128.3 meV per GPa.", "A slope of under 1 eV in the volume is within the method's error, so even its sign is unsure."]}, "run_times": {"this_property": ["r²SCAN+rVV10 relaxation in a fixed cell, 9 runs (48 atoms, 72 k-points): from 14 s (1 step) to 68 s (6 steps) on 16 vCPUs (Intel Xeon), summing to 5.3 min.", "r²SCAN+rVV10 single point with band energies, 3 runs (48 atoms, 20 k-points, bands at 30 k-points): 11 to 26 s each on 16 vCPUs (Intel Xeon), summing to 54 s.", "Together these used 1.7 vCPU-hours."]}}